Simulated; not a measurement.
{"formula": "Ti2Ni2Zn3", "space_group": "R-3m", "property": "relaxed structure and formation energy", "method": {"name": "r²SCAN", "program": "dft", "known_error": "On alloys and other crystals with few anions or none in our tests, it missed measured formation enthalpies by 0.05 eV per atom and volumes by 1.5% on average. Its competing phases and elements may have used any of our builds. Put on one zero, their energies agreed within 0.13 meV per atom in nine of ten, but about one magnetic run in fifty ended in another state."}, "notes": ["A learned potential took the relaxation's first steps, and DFT finished it. No distortion of lower symmetry was looked for, except any that an order of spins or orbitals brings, so the crystal may be unstable against one.", "The hull is built from a list of measured and predicted phases of these elements, in the same method. Most of those were relaxed by a learned potential and then loosely by DFT, which in a few left the potential's cell as it was.", "In our tests the cohesive energies of 22 transition metals missed by 0.4 eV per atom on average, and a compound carries its elements' errors in proportion.", "The states at the Fermi level are averaged over about 0.1 eV.", "A label such as Zn1 counts that element's sites, in the structure's order.", "The formation energy is relative to ω-Ti (lower in r²SCAN than its usual form), ferromagnetic fcc Ni and hcp Zn.", "Our list of phases has no other structure of this formula, so none was compared."], "structure": {"cell": {"a": 4.227, "c": 18.669}, "sites": [["Ti", "6c", 0, 0, 0.3951], ["Ni", "6c", 0, 0, 0.2632], ["Zn", "3a", 0, 0, 0], ["Zn", "6c", 0, 0, 0.1357]], "relaxed_in": "r²SCAN", "before_relaxation": {"source": "a calculated one from the Alexandria database", "space_group": "R-3m", "cell": {"a": 4.275, "c": 18.868}, "sites": [["Ti", "6c", 0, 0, 0.3953], ["Ni", "6c", 0, 0, 0.2638], ["Zn", "3a", 0, 0, 0], ["Zn", "6c", 0, 0, 0.1357]]}}, "values": {"formation_energy_eV_per_atom": -0.305, "energy_above_hull_meV_per_atom": 54, "cohesive_energy_eV_per_atom": 3.6, "band_gap_eV": 0.0, "states_at_fermi_level_per_eV_per_atom": 0.34, "unenhanced_sommerfeld_coefficient_mJ_per_K2_per_mol_of_atoms": 0.8, "density_g_per_cm3": 7.06, "volume_Å3_per_atom": 13.76, "magnetic_order": "none", "dimensions_of_bonding": 3, "is_polar": false, "nearest_neighbours_Å": {"Ni–Zn": 2.38, "Ti–Ni": 2.45, "Zn–Zn": 2.53}, "neighbours": {"Ti": "4 Ni (3 at 2.45 and 1 at 2.46 Å) and 6 Zn (3 at 2.70 and 3 at 2.80 Å)", "Ni": "7 Zn (1 at 2.38, 3 at 2.73 and 3 at 2.77 Å) and 4 Ti (3 at 2.45 and 1 at 2.46 Å)", "Zn1": "2 Zn at 2.53 Å, 6 Ti at 2.70 Å and 6 Ni at 2.77 Å", "Zn2": "4 Ni (1 at 2.38 and 3 at 2.73 Å), 4 Zn (1 at 2.53 and 3 at 2.70 Å) and 3 Ti at 2.80 Å"}, "shortest_distances_of_other_pairs_Å": {"Ti–Ti": 3.36, "Ni–Ni": 3.58}, "lowest_mixture_of_other_formulas": [{"formula": "TiNi2Zn", "space_group": "Fm-3m", "share_of_atoms": 0.571, "formation_energy_eV_per_atom": -0.41, "structure_is_from": "the Materials Project"}, {"formula": "TiZn2", "space_group": "P6_3/mmc", "share_of_atoms": 0.429, "formation_energy_eV_per_atom": -0.29, "structure_is_from": "the Materials Project"}], "energy_above_that_mixture_meV_per_atom": 54}, "notes_on_the_results": {"notes": ["No lower state came from starting with parallel or opposed spins."]}, "run_times": {"relaxation_and_ground_state": ["The learned potential PET-OMat, first guess at the structure, which DFT may not use (7 atoms): 8 s on 4 vCPUs (AMD EPYC).", "r²SCAN single point, 10 runs: from 6 s (7 atoms, 338 k-points, light settings) to 18 s (14 atoms, 169 k-points, spin-polarised, light settings) on 4 vCPUs (AMD EPYC), summing to 1.9 min.", "r²SCAN single point, 2 runs (14 atoms, 196 k-points, spin-polarised, light settings): 13 to 16 s each on 16 vCPUs (AMD EPYC).", "r²SCAN relaxation (7 atoms, 392 k-points, 6 steps): 14 s on 4 vCPUs (AMD EPYC).", "r²SCAN single point with band energies (7 atoms, 500 k-points, bands at 264 k-points): 13 s on 4 vCPUs (AMD EPYC).", "Together these used 18 vCPU-minutes."]}}